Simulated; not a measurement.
{"formula": "CsK4Pu3O12", "space_group": "C2/m", "property": "relaxed structure and formation energy", "method": {"name": "r²SCAN+U (U = 1 eV on Pu)", "program": "dft", "known_error": "On 18 oxides and halides of Np and Pu in our tests, each left out of the fit of its elements' energies, it missed measured formation enthalpies by 0.04 eV per atom on average, but, partly against estimated enthalpies, it put some halides 0.05 to 0.27 too low."}, "notes": ["A learned potential took the relaxation's first steps, and DFT finished it. No distortion of lower symmetry was looked for, except any that an order of spins or orbitals brings, so the crystal may be unstable against one.", "The values with spin–orbit coupling rest on a further run, with no atom moved and the spins started along c. All the others leave it out.", "The hull is built from a list of measured and predicted phases of these elements, in the same method. Most of those were relaxed by a learned potential and then loosely by DFT, which in a few left the potential's cell as it was.", "The energies of the metals with a U, and of O₂, F₂ and Cl₂, each have a shift that is fitted to measured formation enthalpies.", "The density takes Pu's mass number as 244.", "A label such as K1 counts that element's sites, in the structure's order.", "The formation energy is relative to bcc Cs, bcc K, Pu's fitted energy and O₂'s fitted energy.", "Our list of phases has no other structure of this formula, so none was compared.", "The moments on plutonium are the spins alone, without the orbital moment, which opposes the spin and is usually as large or larger. The real moments on plutonium, and their order, may be quite different, or they may vanish.", "Plutonium has no stable isotope, so this crystal is radioactive.", "The formation energy isn't corrected for spin–orbit coupling.", "In our tests on NpO₂ and PuO₂, the gap in r²SCAN+U was 0.9 to 1.4 eV too narrow (against the measured gaps in McCleskey et al., J. Appl. Phys. 113, 013515, 2013).", "With spin–orbit coupling a gap in r²SCAN+U is usually too narrow, so it needn't be nearer the real one than the gap without.", "r²SCAN+U can choose the wrong magnetic order, or give one to a crystal that really has none.", "With a U, an order of the f orbitals can distort a crystal far more than it really does."], "caution": "Some of these results are doubtful; see the notes after them.", "structure": {"cell": {"a": 8.76, "b": 12.457, "c": 7.597, "beta": 124.61}, "sites": [["Cs", "2a", 0, 0, 0], ["K", "2c", 0, 0, 0.5], ["K", "2d", 0, 0.5, 0.5], ["K", "4e", 0.25, 0.25, 0], ["Pu", "2b", 0, 0.5, 0], ["Pu", "4f", 0.25, 0.25, 0.5], ["O", "4h", 0, 0.2184, 0.5], ["O", "4i", 0.2652, 0, 0.9328], ["O", "8j", 0.0844, 0.3779, 0.2361], ["O", "8j", 0.1909, 0.1498, 0.2994]], "relaxed_in": "r²SCAN+U (U = 1 eV on Pu)", "before_relaxation": {"source": "a calculated one from the Alexandria database", "space_group": "Im-3m", "cell": {"a": 8.937}, "sites": [["Cs", "2a", 0, 0, 0], ["K", "8c", 0.25, 0.25, 0.25], ["Pu", "6b", 0, 0.5, 0.5], ["O", "12d", 0.25, 0, 0.5], ["O", "12e", 0.2945, 0, 0]]}}, "values": {"formation_energy_eV_per_atom": -2.372, "energy_above_hull_meV_per_atom": 71, "band_gap_eV": 1.0, "gap_is_direct": false, "least_direct_gap_eV": 1.13, "density_g_per_cm3": 5.91, "volume_Å3_per_atom": 17.06, "magnetic_order": "ferrimagnetic", "kind_of_order_is_decided_in_this_method": true, "net_moment_μB_per_formula_unit": 3.0, "band_gap_with_spin_orbit_eV": 0.8, "dimensions_of_bonding": 3, "is_polar": false, "nearest_neighbours_Å": {"Pu–O": 1.8, "Cs–O": 2.65, "K–O": 2.72}, "neighbours": {"Cs": "6 O (2 at 2.65 and 4 at 2.67 Å) [CsO₆ octahedron]", "K1": "12 O (4 at 2.72 to 2.74 and 8 at 3.36 to 3.39 Å) [distorted KO₁₂ cuboctahedron]", "K2": "12 O (8 at 2.91 to 2.93 and 4 at 3.51 to 3.57 Å) [distorted KO₁₂ cuboctahedron]", "K3": "12 O at 2.89 to 3.42 Å", "Pu1": "6 O (2 at 1.82 and 4 at 2.14 Å, the nearest two 180° apart) [PuO₆ octahedron, uneven bonds]", "Pu2": "6 O (2 at 1.80, 2 at 2.23 and 2 at 2.32 Å, the nearest two 180° apart) [PuO₆ octahedron, uneven bonds, angles 86 to 94°]", "O1": "2 Pu at 2.23 Å (160° apart) and 3 K (1 at 2.72 and 2 at 3.15 Å)", "O2": "1 Pu at 1.82 Å, 1 Cs at 2.65 Å and 4 K (1 at 2.74, 2 at 3.17 and 1 at 3.57 Å)", "O3": "2 Pu at 2.14 and 2.32 Å (165° apart) and 4 K (2 at 2.89 to 2.93 and 2 at 3.29 to 3.36 Å)", "O4": "1 Pu at 1.80 Å, 1 Cs at 2.67 Å and 4 K (2 at 2.89 to 2.91 and 2 at 3.39 to 3.42 Å)"}, "shortest_distances_of_other_pairs_Å": {"Cs–K": 3.8, "K–Pu": 3.8}, "lowest_mixture_of_other_formulas": [{"formula": "K2Pu2O7", "space_group": "P-1", "share_of_atoms": 0.55, "formation_energy_eV_per_atom": -2.598, "structure_is_by_analogy": true}, {"formula": "CsK2PuO5", "space_group": "Immm", "share_of_atoms": 0.45, "formation_energy_eV_per_atom": -2.253, "structure_is_from": "Alexandria"}], "energy_above_that_mixture_meV_per_atom": 71}, "notes_on_the_results": {"notes": ["The crystal's relaxation moved far from the starting structure.", "The crystal's relaxation began in space group Im-3m with 20 atoms in the primitive cell, and didn't keep that symmetry.", "Through its 6 O, each Pu shares corners with 4 Pu (Pu–O–Pu 160 to 165°). That count leaves out Cs and K.", "Occupations of the f shells' natural orbitals, out of 1 for each spin, with U = 1 eV on Pu: Pu2, majority 0.99, 0.98, 0.64, 0.33, 0.29, 0.21, 0.17 and minority 0.54, 0.23, 0.21, 0.14, 0.13, 0.06, 0.00; Pu1, majority 0.99, 0.63, 0.42 × 2, 0.25 × 2, 0.19 and minority 0.56, 0.28 × 2, 0.23, 0.22, 0.19, 0.00. These 5f orbitals are found without spin–orbit coupling, which would mix them, so the real states are combinations of them.", "The electrons with a U may settle in several states, and this is the lowest that a search found in this cell. The orbitals with a U have less symmetry than the starting structure, and the atoms were free to follow.", "The band gap is indirect, from the zone-boundary point k = (0, 1, 0) to Γ. Both edges of the gap belong to the majority spin. The least direct gap within one spin lies at a point near k = (0, 0.42, 0). Here k is in the reciprocal axes of the conventional cell."]}, "run_times": {"relaxation_and_ground_state": ["The learned potential PET-OMat, first guess at the structure, which DFT may not use (20 atoms): 11 s on 4 vCPUs (AMD EPYC).", "r²SCAN+U single point, 7 runs (20 atoms): from 11 s (3×3×3 k-mesh, spin-polarised) to 1.7 min (28 k-points, spin-polarised) on 4 vCPUs (AMD EPYC), summing to 3.5 min.", "r²SCAN+U single point, 17 runs (spin-polarised): from 12 s (20 atoms, 4×4×4 k-mesh, light settings) to 6.1 min (40 atoms, 60 k-points) on 16 vCPUs, summing to 19 min.", "r²SCAN+U search for the lowest filling of the orbitals, 3 runs (20 atoms, spin-polarised, light settings): from 15 s (8 k-points) to 2.8 min (2×2×2 k-mesh) on 4 vCPUs (AMD EPYC), summing to 4.5 min.", "r²SCAN+U relaxation, 4 runs (20 atoms, spin-polarised): from 24 s (5×5×5 k-mesh, 2 steps) to 15 min (4×4×4 k-mesh, 21 steps) on 16 vCPUs, summing to 18 min.", "r²SCAN+U single point with band energies, 3 runs (20 atoms, spin-polarised): from 28 s (3×3×3 k-mesh, bands at 18 k-points) to 86 s (120 k-points, bands at 84 k-points) on 16 vCPUs (Intel Xeon), summing to 3.1 min.", "r²SCAN+U+SOC single point with band energies, 2 runs (20 atoms, 3×3×3 k-mesh): 3.8 min (bands at 18 k-points) and 6.6 min (with a search for the band edges over many further k-points) on 16 vCPUs.", "Together these used 14 vCPU-hours."]}}